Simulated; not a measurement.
{"formula": "InCr5S8", "space_group": "C2/m", "property": "band gap and magnetic moments under pressure", "method": {"name": "r²SCAN, from cells of slightly less and more volume with the shape and atoms relaxed, at 0 K", "program": "dft", "known_error": "In our tests of r²SCAN on nine mostly stiff crystals without moments, the gap's dE/d ln V was on average 1.0 eV from the measured one and its dE/dP 7 meV per GPa, though a soft crystal's error per GPa can be many times that, and those tests say nothing of a magnet's slopes."}, "notes": ["The remaining notes are on the crystal's structure and ground state.", "r²SCAN can choose the wrong magnetic order, or give one to a crystal that really has none."], "caution": "The crystal's structure or ground state is in some doubt; see the notes after the results.", "values": {"gap_slope_with_pressure_meV_per_GPa": -33.2, "gap_slope_with_log_volume_eV": 1.98, "least_direct_gap_slope_with_log_volume_eV": 1.89, "log_moment_slope_with_log_volume": 0.31, "hydrostatic_bulk_modulus_GPa": 59.7}, "structure": {"cell": {"a": 17.769, "b": 3.471, "c": 8.653, "beta": 104.81}, "sites": [["In", "2a", 0, 0, 0], ["Cr", "2d", 0, 0.5, 0.5], ["Cr", "4i", 0.1569, 0, 0.4787], ["Cr", "4i", 0.205, 0, 0.8325], ["S", "4i", 0.0744, 0, 0.6553], ["S", "4i", 0.2618, 0, 0.3453], ["S", "4i", 0.3294, 0, 0.013], ["S", "4i", 0.4147, 0, 0.6758]], "relaxed_in": "r²SCAN", "starting_structure": "a guess, made by putting other elements into another crystal's structure, and relaxing or resizing it with learned potentials"}, "ground_state": {"method": "r²SCAN", "program": "dft", "energy_above_hull_meV_per_atom": 0, "band_gap_eV": 1.01, "magnetic_order": "antiferromagnetic"}, "notes_on_the_results": {"notes": ["With 2% less and more volume (steps of 0.02 in ln V), and the shape and atoms relaxed, in the same magnetic order, the pressure changes by +1.24 and −1.14 GPa, which is a bulk modulus of 59.7 GPa. Each 1% of volume changes a by 0.37%, b by 0.24% and c by 0.46%, and the angles too.", "The r²SCAN gap changes by −43 meV when squeezed and by +36 meV when stretched, so dE/d ln V is 1.98 eV and dE/dP is −33.2 meV per GPa.", "The least direct gap changes by −40 meV when squeezed and by +36 meV when stretched, so its dE/d ln V is 1.89 eV and its dE/dP is −31.7 meV per GPa.", "The integral of the spin density's size, which is 1.16 μB per atom, changes by −0.63% when squeezed and by +0.62% when stretched, so d ln m/d ln V is 0.31.", "The remaining notes are on the crystal's structure and ground state.", "Against the structure on which the magnetic orders were first compared, the lowest one's relaxation strains the crystal by up to 1.5% and shifts atoms by up to 0.10 Å.", "Without a U, the gap in r²SCAN of a compound with moments on an open d shell can be several times too narrow."]}, "run_times": {"this_property": ["r²SCAN relaxation in a fixed cell, 7 runs (28 atoms, 96 k-points, spin-polarised): from 37 s (2 steps) to 73 s (4 steps) on 16 vCPUs (AMD EPYC), summing to 6.8 min.", "r²SCAN single point with band energies, 3 runs (28 atoms, 96 k-points, spin-polarised): from 44 s (bands at 37 k-points) to 72 s (bands at 48 k-points) on 16 vCPUs (AMD EPYC), summing to 3.0 min.", "Together these used 2.6 vCPU-hours."]}}